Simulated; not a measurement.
{"formula": "Ag2CdO4", "space_group": "I4_1/a", "property": "point defect", "of": {"defect": "interstitial O"}, "method": {"name": "HSE06 supercell at one k-point, with the atoms held where r²SCAN left them after a search in PBEsol, and corrected for its size", "program": "VASP 6.6.1, with our DFT code for the band gap and the permittivities, and pydefect 0.10.1 for the correction", "known_error": "This sort of defect wasn't checked systematically, but donors' levels deeper than 0.1 eV were 0.3 eV from measured ones on average, and anion vacancies' 0.5 eV."}, "notes": ["Charges from +2 to −2 were calculated, in a supercell of 70 atoms whose images lie 10.0 Å apart. There, at one mean-value k-point, away from Γ, VASP relaxed 18 defect structures with PBEsol, and then, with r²SCAN, the best at each charge that the defect held. A relaxation stops, often at its first step in the second functional, once it is predicted to gain under 4 meV more in the first or 8 meV in the second, and that gain is counted. One that runs out of steps may have up to 50 meV left. The size correction (after Kumagai and Oba) uses a static permittivity of 11.9 to 16.8 by axis.", "Each charge's spin was chosen at a k-point that splits degenerate levels, and in PBEsol unless another came close there, so a higher one may be the true one. Only its likeliest places were calculated, so a lower one may have been missed. Only the nearest neighbours are listed, so longer bonds may be left out.", "The remaining notes are on the crystal's structure and ground state.", "The gap of an oxide of Zn, Cd, In or tetravalent Sn in r²SCAN is often half the real one."], "caution": "Some of these results are doubtful; see the notes after them.", "values": {"host_band_gap_eV": 2.15, "stable_charges": [1, 0], "transition_levels": [{"charges": "+1/0", "above_valence_band_eV": 0.78, "below_conduction_band_eV": 1.37}]}, "structure": {"origin_choice": 2, "cell": {"a": 5.874, "c": 10.033}, "sites": [["Ag", "8c", 0, 0, 0], ["Cd", "4b", 0, 0.25, 0.625], ["O", "16f", 0.1541, 0.0503, 0.8245]], "relaxed_in": "r²SCAN", "starting_structure": "a guess, made by putting other elements into another crystal's structure, and relaxing or resizing it with learned potentials"}, "ground_state": {"method": "r²SCAN", "program": "our DFT code", "energy_above_hull_meV_per_atom": 0, "magnetic_order": "none"}, "notes_on_the_results": {"notes": ["VASP then ran HSE06 on two of the defect's structures and on the perfect cell, with the atoms held. Those are the states that were stable in r²SCAN or might become so, and the hybrid hasn't tested any other charge. The valence-band top is the perfect cell's highest level, moved by r²SCAN's step from its k-point to the true top, and the gap of 2.2 eV is HSE06's by our DFT code.", "As the Fermi level rises through the gap, the defect's charge goes from +1 to 0. (+1/0) lies 0.78 eV above the valence-band top and 1.37 eV below the conduction-band bottom. No negative state was found to be stable in the gap.", "Counting from the valence-band top, the study from r²SCAN's energies, in the same gap, has (+1/0) at 0.89 eV.", "At a charge of 0, it has 1 O at 1.37 Å. At a charge of +1, with one unpaired electron and 74% of the atoms' spin on two O, it has 1 O at 1.33 Å.", "At a charge of +1, HSE06 leaves a force of 1.7 eV/Å, net of any in the perfect cell, on an atom, so that state might gain up to some tenths of an eV by relaxing."]}, "run_times": {"this_property": ["Our DFT code, r²SCAN single point (14 atoms, 4×4×4 k-mesh): 5 s on 4 vCPUs (AMD EPYC).", "Our DFT code, HSE06 single point with band energies (14 atoms, 5×5×5 k-mesh, bands at 2 k-points): 81 s on 16 vCPUs (AMD EPYC).", "Our DFT code, r²SCAN single point with band energies (14 atoms, 5×5×5 k-mesh, bands at 4 k-points): 9 s on 4 vCPUs (AMD EPYC).", "Our DFT code, r²SCAN DFPT Γ-point phonons, permittivity and Born charges with their ground state (14 atoms, 128 k-points, further k-points of its own for the field's response): 59 s on 16 vCPUs (AMD EPYC).", "pydefect, finite-size charge corrections, 17 runs: 2 to 3 s each on 4 vCPUs, summing to 38 s.", "Its runs, timed or not, include those on the perfect crystal, and the semilocal search for the defect's structures."]}}